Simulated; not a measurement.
{"formula": "FePd6Te", "space_group": "P4/mmm", "property": "relaxed structure and formation energy", "method": {"name": "r²SCAN", "program": "dft", "known_error": "On magnetic metals in our tests, it missed measured formation enthalpies by 0.08 eV per atom and volumes by 2% on average. Its competing phases and elements may have used any of our builds. Put on one zero, their energies agreed within 0.13 meV per atom in nine of ten, but about one magnetic run in fifty ended in another state."}, "notes": ["A learned potential took the relaxation's first steps, and DFT finished it. No distortion of lower symmetry was looked for, except any that an order of spins or orbitals brings, so the crystal may be unstable against one.", "The values with spin–orbit coupling rest on a further run, with no atom moved and the spins started along c. All the others leave it out.", "The hull is built from a list of measured and predicted phases of these elements, in the same method. Most of those were relaxed by a learned potential and then loosely by DFT, which in a few left the potential's cell as it was.", "In our tests the cohesive energies of 22 transition metals missed by 0.4 eV per atom on average, and a compound carries its elements' errors in proportion.", "The states at the Fermi level are averaged over about 0.1 eV.", "A label such as Pd1 counts that element's sites, in the structure's order.", "Our list of phases has no other structure of this formula, so none was compared.", "r²SCAN can give a metal moments that are too large, or that the real one lacks, and can choose the wrong order."], "values": {"formation_energy_eV_per_atom": -0.163, "energy_above_hull_meV_per_atom": 58, "cohesive_energy_eV_per_atom": 4.11, "band_gap_eV": 0.0, "states_at_fermi_level_per_eV_per_atom": 0.82, "unenhanced_sommerfeld_coefficient_mJ_per_K2_per_mol_of_atoms": 1.93, "density_g_per_cm3": 10.97, "volume_Å3_per_atom": 15.55, "magnetic_order": "ferromagnetic", "kind_of_order_is_decided_in_this_method": true, "net_moment_μB_per_formula_unit": 4.53, "formation_energy_with_spin_orbit_eV_per_atom": -0.158, "band_gap_with_spin_orbit_eV": 0.0, "states_at_fermi_level_with_spin_orbit_per_eV_per_atom": 0.79, "dimensions_of_bonding": 3, "is_polar": false, "nearest_neighbours_Å": {"Fe–Pd": 2.71, "Pd–Pd": 2.71, "Pd–Te": 2.8}, "neighbours": {"Fe": "12 Pd (8 at 2.71 and 4 at 2.80 Å) [cuboctahedron]", "Pd1": "8 Pd at 2.71 Å and 4 Fe at 2.80 Å [cuboctahedron]", "Pd2": "4 Te at 2.80 Å and 8 Pd at 2.89 Å", "Pd3": "2 Fe at 2.71 Å, 8 Pd (2 at 2.71, 4 at 2.80 and 2 at 2.89 Å) and 2 Te at 2.89 Å", "Te": "12 Pd (4 at 2.80 and 8 at 2.89 Å) [TePd₁₂ cuboctahedron]"}, "shortest_distances_of_other_pairs_Å": {"Fe–Fe": 3.96}, "lowest_mixture_of_other_formulas": [{"formula": "Fe2Pd7", "space_group": "Fmmm", "share_of_atoms": 0.562, "formation_energy_eV_per_atom": -0.157, "structure_is_by_analogy": true}, {"formula": "Pd3Te2", "space_group": "R32", "share_of_atoms": 0.223, "formation_energy_eV_per_atom": -0.398, "structure_is_from": "OQMD"}, {"formula": "Pd5Te", "space_group": "C2/m", "share_of_atoms": 0.214, "formation_energy_eV_per_atom": -0.208, "structure_is_by_analogy": true}], "energy_above_that_mixture_meV_per_atom": 58}, "structure": {"cell": {"a": 3.962, "c": 7.926}, "sites": [["Fe", "1a", 0, 0, 0], ["Pd", "1c", 0.5, 0.5, 0], ["Pd", "1d", 0.5, 0.5, 0.5], ["Pd", "4i", 0, 0.5, 0.2339], ["Te", "1b", 0, 0, 0.5]], "relaxed_in": "r²SCAN", "before_relaxation": {"source": "a calculated one from the Alexandria database", "space_group": "P4/mmm", "cell": {"a": 3.993, "c": 7.975}, "sites": [["Fe", "1a", 0, 0, 0], ["Pd", "1c", 0.5, 0.5, 0], ["Pd", "1d", 0.5, 0.5, 0.5], ["Pd", "4i", 0, 0.5, 0.2347], ["Te", "1b", 0, 0, 0.5]]}}, "notes_on_the_results": {"notes": ["Through its 4 Te, Pd2 shares edges with 12 Pd, and corners with 20 Pd (Pd–Te–Pd 119 to 180°). Through its 2 Te, Pd3 shares edges with 3 Pd, and corners with 16 Pd (Pd–Te–Pd 58 to 180°). That count leaves out Fe.", "The formation energy is relative to ferromagnetic bcc Fe, fcc Pd (ferromagnetic in r²SCAN, unlike the real metal; the moments lower that metal by about 10 meV per Pd atom) and trigonal Te."]}, "run_times": {"relaxation_and_ground_state": ["The learned potential PET-OMat, first guess at the structure, which DFT may not use (8 atoms): 7 s on 4 vCPUs (Intel Xeon).", "r²SCAN single point, 9 runs: from 8 s (8 atoms, 384 k-points, light settings) to 31 s (16 atoms, 192 k-points, spin-polarised, light settings) on 4 vCPUs (AMD EPYC), summing to 2.8 min.", "r²SCAN single point, 7 runs (spin-polarised): from 12 s (16 atoms, 196 k-points, light settings) to 66 s (16 atoms, 392 k-points) on 16 vCPUs, summing to 3.7 min.", "r²SCAN relaxation (8 atoms, 294 k-points, spin-polarised, 5 steps): 11 s on 16 vCPUs (AMD EPYC).", "r²SCAN single point with band energies (8 atoms, 784 k-points, bands at 178 k-points, spin-polarised): 17 s on 16 vCPUs (AMD EPYC).", "r²SCAN single point with density of states (8 atoms, 144 k-points, 1,152-point k-mesh for the density of states, spin-polarised): 13 s on 16 vCPUs (AMD EPYC).", "r²SCAN+SOC single point with density of states (8 atoms, 144 k-points, 1,152-point k-mesh for the density of states): 25 s on 16 vCPUs (AMD EPYC).", "Together these used 88 vCPU-minutes."]}}